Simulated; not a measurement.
{"formula": "LaGaOS2", "space_group": "Pbcm", "property": "Seebeck coefficient against doping and temperature", "of": {"carriers": "electrons"}, "method": {"name": "Boltzmann equation at a constant relaxation time, on r²SCAN's bands with spin–orbit coupling", "program": "The DFT code and BoltzTraP2 26.3.1", "known_error": "In our only tests with gaps over 1 eV in r²SCAN, on three oxides and TiCoSb, whose gaps reach 2.2 eV, it fell short of all 14 measured coefficients, typically by a third. Our checks add no k-points between the lines that a note describes, so a value can occasionally be off by several times what they show, above all where many bands cross near an edge, as in a supercell."}, "notes": ["Each mass is that of one parabolic band with as many electrons and the same conductivity or Seebeck coefficient.", "The values without an axis are for grains of all orientations side by side.", "While one sign of carrier conducts, the coefficient depends on how the relaxation time changes with energy, and not on its length. The second set of values has scattering in proportion to the density of states, which in doped crystals missed measurements by more, nearly always falling short, and sometimes had the wrong sign.", "The highest power factor is sought among the dopings of 10¹⁷ to 10²¹ per cm³ that give the coefficient the carriers' own sign, and leave the Fermi level within 0.5 eV of the gap.", "Doping only moves the Fermi level in the static crystal's bands, which is crude at 10²¹ per cm³. Phonon drag and polarons are left out, and whether the crystal can be so doped or so heated isn't calculated.", "The remaining notes are on the crystal's structure and ground state.", "A real form can lie above another if it is made at high pressure or temperature. DFT can also misrank two forms, as r²SCAN puts rutile above anatase, and hcp Co above bcc.", "The gap in r²SCAN is typically 20 to 30% too narrow, by our tests."], "values": {"net_doping_per_cm3": [1e+18, 1e+19, 1e+20, 1e+21], "seebeck_coefficient_microvolt_per_K": {"300 K": [-482, -287, -116, -26], "600 K": [-575, -378, -191, -58], "900 K": [-638, -441, -249, -93]}, "seebeck_coefficient_with_scattering_by_density_of_states_microvolt_per_K": {"300 K": [-431, -237, -74, 21], "600 K": [-516, -319, -133, 14], "900 K": [-574, -376, -183, -16]}, "seebeck_coefficient_by_axis_microvolt_per_K": {"a": {"300 K": [-481, -286, -114, -13], "600 K": [-570, -373, -184, -43], "900 K": [-629, -431, -239, -81]}, "b": {"300 K": [-482, -286, -116, -31], "600 K": [-577, -380, -194, -66], "900 K": [-643, -445, -254, -100]}, "c": {"300 K": [-483, -288, -117, -27], "600 K": [-577, -380, -193, -57], "900 K": [-640, -442, -250, -92]}}, "conductivity_over_relaxation_time_1e18_per_ohm_m_s": {"300 K": [0.029, 0.29, 2.7, 16], "600 K": [0.025, 0.25, 2.4, 14], "900 K": [0.019, 0.19, 1.8, 11]}, "conductivity_over_relaxation_time_by_axis_1e18_per_ohm_m_s": {"a": {"300 K": [0.022, 0.22, 2.0, 10], "600 K": [0.018, 0.18, 1.7, 8.6], "900 K": [0.013, 0.13, 1.2, 6.8]}, "b": {"300 K": [0.036, 0.35, 3.3, 21], "600 K": [0.031, 0.31, 2.9, 18], "900 K": [0.023, 0.23, 2.2, 14]}, "c": {"300 K": [0.031, 0.3, 2.9, 18], "600 K": [0.027, 0.27, 2.5, 15], "900 K": [0.02, 0.2, 1.9, 11]}}, "fermi_level_above_the_conduction_band_bottom_eV": {"300 K": [-0.08, -0.02, 0.07, 0.3], "600 K": [-0.22, -0.1, 0.04, 0.26], "900 K": [-0.4, -0.22, -0.03, 0.21]}, "conductivity_mass_in_electron_masses": {"300 K": [0.96, 0.97, 1.0, 1.7], "600 K": [1.1, 1.1, 1.2, 2.0], "900 K": [1.5, 1.5, 1.6, 2.6]}, "seebeck_mass_in_electron_masses": {"300 K": [0.91, 0.92, 0.93, 0.86], "600 K": [0.94, 0.94, 0.96, 0.98], "900 K": [1.0, 1.0, 1.0, 1.1]}, "highest_power_factor_over_relaxation_time_1e10_W_per_m_K2_s": {"300 K": 3.7, "600 K": 9.0, "900 K": 13}, "doping_at_that_power_factor_per_cm3": {"300 K": 7e+19, "600 K": 2e+20, "900 K": 3e+20}, "seebeck_coefficient_at_that_power_factor_microvolt_per_K": {"300 K": -140, "600 K": -153, "900 K": -171}, "gap_of_these_bands_eV": 2.34}, "structure": {"cell": {"a": 5.791, "b": 11.51, "c": 5.574}, "sites": [["La", "4d", 0.1501, 0.1075, 0.25], ["Ga", "4d", 0.4815, 0.8351, 0.25], ["O", "4c", 0.3758, 0.25, 0], ["S", "4d", 0.0999, 0.8452, 0.25], ["S", "4d", 0.3427, 0.5096, 0.25]], "relaxed_in": "r²SCAN", "starting_structure": "a calculated one from the Materials Project"}, "ground_state": {"method": "r²SCAN", "program": "dft", "energy_above_hull_meV_per_atom": 13, "magnetic_order": "none"}, "notes_on_the_results": {"notes": ["The bands have a gap of 2.34 eV, against a gap of 2.33 eV without spin–orbit coupling. r²SCAN puts empty f bands too low and filled ones too high, so these results would be unreliable if the narrow f bands of La lay near a band edge, which this calculation doesn't tell.", "Within 0.3 eV of their bottom, the conduction bands have minima at Γ (one valley).", "The sums count the calculated bands' states within 1.2 eV of the band edges, with BoltzTraP2's limit on the Fermi function's argument (fd._FD_XMAX) set to 60. For the second set, our script finds the mean squared velocity at each energy in bins of 0.005 meV, on up to eight randomly shifted k-meshes. Some of the higher conduction bands in that range were left out, which can make the values at 900 K slightly off.", "BoltzTraP2 interpolated the bands from 711 k-points that symmetry leaves distinct, and misses further points near the edges by about 1 meV. The crystal's lattice planes lie up to 11.5 Å apart, so each k-point near a band edge was put on a line of 16 across the zone, at right angles to those planes. As a check, the sums were repeated with lines of half as many, and with a Fourier series that is smoother from one line to the next, each time with other random shifts. That changes the given tables of Seebeck coefficients and conductivities by 2% or less, with a coefficient's size taken as at least 86 μV/K and at most 500.", "The remaining notes are on the crystal's structure and ground state.", "The crystal lies 13 meV per atom above another structure of this formula, one built by analogy with a form of LaGaOSe₂, in space group Pca2_1."]}, "run_times": {"this_property": ["r²SCAN+SOC single point with band energies, 6 runs (20 atoms, 24 k-points): from 34 s (bands at 27 k-points) to 1.9 min (bands at 180 k-points) on 16 vCPUs, summing to 8.0 min.", "BoltzTraP2, band interpolation and Boltzmann transport, 3 runs (20 atoms, 27 bands): from 46 s (378 irreducible k-points) to 51 s (711 irreducible k-points) on 4 vCPUs (AMD EPYC), summing to 2.4 min.", "BoltzTraP2, band interpolation and search for valleys (20 atoms, 27 bands, 177 irreducible k-points): 2 s on 4 vCPUs (Intel Xeon).", "Together these used 2.3 vCPU-hours."]}}